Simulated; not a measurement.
{"material": "amorphous Si₃N₄", "defect": "Rh in place of Si", "method": "These results are calculated by density functional theory, in the hybrid HSE06 unless a key names another functional. The film is modelled by 6 periodic cells, with no surface, which were chosen from 32 for a low energy, a wide gap and few dangling bonds. First learned NEP potentials quenched them from the melt at about 20 K/ps and a chosen density, with springs against gas molecules, and the learned PET-MAD-S 1.6 annealed those. r²SCAN then aged each by keeping whichever of over 100 local disturbances lowered it, and r²SCAN+rVV10 relaxed it to zero stress. Plain r²SCAN then relaxed its atoms once more. Each site is a random Si atom of a cell. The film only relaxes about the defect, and isn't melted or annealed with it, so an impurity that was there during growth may be bonded otherwise. Our plane-wave PAW DFT code relaxed each charge at fixed volume and spin, first in r²SCAN (500 eV) from distorted starts and from the neighbouring charges' structures, and then in HSE06 (450 eV) from the best of those, at Γ. Spin–orbit coupling and zero-point motion are left out. Charged cells have Kumagai and Oba's correction, and vertical levels that of Gake et al., both in our own code, with the film's dielectric constants from perturbation theory in r²SCAN, at Γ in one to three of its cells.", "known_error": "In our tests, mostly on vacancies, H and main-group guests in oxides and nitrides, a site's thermodynamic level in HSE06 moved by 0.05 eV in VASP at the same structures (root mean square), by 0.2 in a cell four times as large, and by 0.2 with 60% more starts, which moved a mean of six sites by 0.1. Most hardly moved, and a few by 1 eV or more. Those starts moved HSE06's vertical levels by 0.4 eV, and formation energies in both HSE06 and r²SCAN by 0.2, apart from two sites in Si₃N₄. Where we compared them, HSE06's gaps of such cells lay from about 1.5 eV under measured ones (SiO₂ and AlN) to about 1 over (Nb₂O₅), so whether a level near an edge is in a real film's gap isn't settled.", "check_against_measurements": "We found no measured level of an identified defect in an amorphous nitride. In HSE06, eleven vertical levels in amorphous oxides were 0.9 eV from measured absorption, photoemission and detrapping energies (root mean square), which misses our bar of 0.6, though an absorption also has the attraction that these leave out. The error in a change was 1.2 eV, against 2.1 for predicting none. HSE06's thermodynamic levels in two silicate glasses failed against redox potentials in melts: under 80% of pairs were in order, and changes were worse than predicting none. A melt compensates each charge and these cells don't, and the errors follow the defect's charge, by about 1 eV for each unit.", "warnings": [], "definitions": "A level is the Fermi level at which two relaxed charges are equal in energy, whatever barrier lies between them. A vertical level keeps the atoms of its first charge, and has no attraction between electron and hole. Each method's edges are its own highest filled and lowest empty levels of the same cell with nothing added. They can be tail states, and they and the film's own traps can lie on the miscoordinated atoms that a fast quench leaves. U is the level at which a charge gains an electron less that at which it loses one. It is given only at sites where every carrier is on or beside the defect, and the spin on the Rh changes in both steps with no bond between anions made or broken, so its mean needn't be the difference of the mean levels. A carrier counts as spread if under about half of it lies in a sphere of 15 atoms' volume. So small a cell can't hold a shallow, hydrogen-like state. A state with no unpaired electron is spin-restricted. Each method has its own state of each charge, which is the lowest that it found, except that one with a spread carrier has to be 0.7 eV lower to count, and one with a carrier trapped elsewhere 0.5 eV. Charges that weren't tried can be lower, as the film itself can trap further carriers. A bond is any contact within 0.45 Å of the covalent radii's sum that no third atom bridges at over 80°. Formation energies have the Fermi level at the method's own valence edge, and exchange atoms with fcc Rh and Si. They leave out what the glass itself gained, where undoing the defect shows a gain. If the Rh held all the change, its formal valence would be the charge plus 4.", "charges_tried": ["+1", "0", "−1", "−2", "−3"], "sites": 6, "levels": [{"charges": "+1/0", "above_valence_edge_in_hse06_ev": {"mean": 0.66, "standard_deviation": 0.37, "sites": 6}, "below_conduction_edge_in_hse06_ev": {"mean": 3.55, "standard_deviation": 0.3, "sites": 6}, "above_valence_edge_by_site_in_hse06_ev": [0.6, 1.31, 0.75, 0.33, 0.3, 0.65], "above_valence_edge_where_all_carriers_are_on_or_beside_the_defect_in_hse06_ev": {"mean": 0.73, "standard_deviation": 0.36, "sites": 5}, "above_valence_edge_in_r2scan_ev": {"mean": 0.21, "standard_deviation": 0.4, "sites": 6}, "notes_on_hse06": ["At 1 of the 6 sites the spin changes on the atoms beside the Rh, and hardly on the Rh itself.", "At 1 of the 6 sites a carrier lies mainly on the film's atoms beyond the defect's first neighbours at charge +1, in a trap that the film has anyway or that the defect made."]}, {"charges": "0/−1", "above_valence_edge_in_hse06_ev": {"mean": 1.51, "standard_deviation": 0.41, "sites": 6}, "below_conduction_edge_in_hse06_ev": {"mean": 2.7, "standard_deviation": 0.35, "sites": 6}, "above_valence_edge_by_site_in_hse06_ev": [1.53, 1.91, 2.07, 1.2, 1.0, 1.34], "above_valence_edge_in_r2scan_ev": {"mean": 0.97, "standard_deviation": 0.34, "sites": 6}}, {"charges": "−1/−2", "above_valence_edge_in_hse06_ev": {"mean": 2.27, "standard_deviation": 0.71, "sites": 6}, "below_conduction_edge_in_hse06_ev": {"mean": 1.94, "standard_deviation": 0.61, "sites": 6}, "above_valence_edge_by_site_in_hse06_ev": [2.85, 2.09, 3.1, 2.17, 2.33, 1.08], "above_valence_edge_in_r2scan_ev": {"mean": 1.68, "standard_deviation": 0.66, "sites": 6}}, {"charges": "−2/−3", "above_valence_edge_in_hse06_ev": {"mean": 3.08, "standard_deviation": 0.94, "sites": 6}, "below_conduction_edge_in_hse06_ev": {"mean": 1.13, "standard_deviation": 0.86, "sites": 6}, "above_valence_edge_by_site_in_hse06_ev": [4.44, 2.56, 3.69, 2.32, 3.49, 2.0], "above_valence_edge_in_r2scan_ev": {"mean": 2.35, "standard_deviation": 0.64, "sites": 6}, "notes_on_hse06": ["At 1 of the 6 sites it lies above the conduction edge, so charge −3 is at best metastable."]}, {"charges": "0/−2", "above_valence_edge_in_hse06_ev": {"mean": 1.89, "standard_deviation": 0.48, "sites": 6}, "below_conduction_edge_in_hse06_ev": {"mean": 2.32, "standard_deviation": 0.38, "sites": 6}, "above_valence_edge_by_site_in_hse06_ev": [2.19, 2.0, 2.58, 1.69, 1.67, 1.21], "above_valence_edge_in_r2scan_ev": {"mean": 1.33, "standard_deviation": 0.46, "sites": 6}}], "vertical_levels": [{"from_charge": "+1", "to_charge": "0", "above_valence_edge_in_hse06_ev": {"mean": 1.51, "standard_deviation": 0.42, "sites": 5}, "below_conduction_edge_in_hse06_ev": {"mean": 2.72, "standard_deviation": 0.35, "sites": 5}, "above_valence_edge_by_site_in_hse06_ev": [1.31, 2.15, 1.69, 1.08, null, 1.31], "notes_on_hse06": ["At 1 of the 6 sites there is no value, as a carrier lay away from the defect, the orbital nearest the gap wasn't the defect's, the changed state wasn't found on it, or a calculation failed. The mean leaves such sites out."]}, {"from_charge": "0", "to_charge": "+1", "above_valence_edge_in_hse06_ev": {"mean": 0.13, "standard_deviation": 0.28, "sites": 4}, "below_conduction_edge_in_hse06_ev": {"mean": 4.12, "standard_deviation": 0.27, "sites": 4}, "above_valence_edge_by_site_in_hse06_ev": [-0.03, 0.54, -0.02, null, null, 0.03], "notes_on_hse06": ["At 2 of the 6 sites it lies within the valence band.", "At 2 of the 6 sites there is no value, as a carrier lay away from the defect, the orbital nearest the gap wasn't the defect's, the changed state wasn't found on it, or a calculation failed. The mean leaves such sites out."]}, {"from_charge": "0", "to_charge": "−1", "above_valence_edge_in_hse06_ev": {"mean": 2.38, "standard_deviation": 0.47, "sites": 6}, "below_conduction_edge_in_hse06_ev": {"mean": 1.83, "standard_deviation": 0.43, "sites": 6}, "above_valence_edge_by_site_in_hse06_ev": [2.27, 2.97, 2.83, 2.19, 1.65, 2.36]}, {"from_charge": "−1", "to_charge": "0", "above_valence_edge_in_hse06_ev": {"mean": 0.69, "standard_deviation": 0.36, "sites": 6}, "below_conduction_edge_in_hse06_ev": {"mean": 3.52, "standard_deviation": 0.32, "sites": 6}, "above_valence_edge_by_site_in_hse06_ev": [0.81, 0.87, 1.25, 0.3, 0.4, 0.48]}, {"from_charge": "−1", "to_charge": "−2", "above_valence_edge_in_hse06_ev": {"mean": 3.51, "standard_deviation": 0.39, "sites": 6}, "below_conduction_edge_in_hse06_ev": {"mean": 0.7, "standard_deviation": 0.37, "sites": 6}, "above_valence_edge_by_site_in_hse06_ev": [3.62, 3.5, 4.2, 3.44, 3.16, 3.15], "notes_on_hse06": ["At 1 of the 6 sites it lies within the conduction band."]}, {"from_charge": "−2", "to_charge": "−1", "above_valence_edge_in_hse06_ev": {"mean": 1.38, "standard_deviation": 0.71, "sites": 5}, "below_conduction_edge_in_hse06_ev": {"mean": 2.84, "standard_deviation": 0.65, "sites": 5}, "above_valence_edge_by_site_in_hse06_ev": [2.04, 0.89, 2.08, null, 1.43, 0.46], "notes_on_hse06": ["At 1 of the 6 sites there is no value, as a carrier lay away from the defect, the orbital nearest the gap wasn't the defect's, the changed state wasn't found on it, or a calculation failed. The mean leaves such sites out."]}, {"from_charge": "−2", "to_charge": "−3", "above_valence_edge_in_hse06_ev": {"mean": 4.02, "standard_deviation": 1.22, "sites": 6}, "below_conduction_edge_in_hse06_ev": {"mean": 0.19, "standard_deviation": 1.16, "sites": 6}, "above_valence_edge_by_site_in_hse06_ev": [5.34, 3.37, 5.26, 2.66, 4.69, 2.8], "notes_on_hse06": ["At 3 of the 6 sites it lies within the conduction band."]}, {"from_charge": "−3", "to_charge": "−2", "above_valence_edge_in_hse06_ev": {"mean": 2.11, "standard_deviation": 0.74, "sites": 6}, "below_conduction_edge_in_hse06_ev": {"mean": 2.09, "standard_deviation": 0.65, "sites": 6}, "above_valence_edge_by_site_in_hse06_ev": [3.34, 1.74, 2.18, 1.58, 2.52, 1.33]}], "u_by_charge_in_hse06_ev": {"0": {"mean": 0.83, "standard_deviation": 0.12, "sites": 3}, "−1": {"mean": 0.88, "standard_deviation": 0.66, "sites": 5}, "−2": {"mean": 0.81, "standard_deviation": 0.52, "sites": 6}}, "states_in_hse06": [{"charge": "+1", "sites_by_where_its_carriers_lie": {"on or beside the defect": 5, "some trapped elsewhere in the film": 1}, "sites_where_it_is_the_lowest_of_the_charges_tried_somewhere_in_the_gap": 6, "sites_by_unpaired_electrons": {"0": 4, "2": 2}, "sites_by_element_with_most_spin": {"Rh": 1, "N": 1}, "sites_with_a_new_bond_between_anions": {"N–N": 2}, "the_guests_spin_and_bonds_are_of": "the 5 of these sites with no carrier elsewhere", "spin_on_the_added_Rh_where_the_state_has_unpaired_electrons": {"mean": 0.88, "sites": 1}, "bonds_of_the_added_Rh": {"N": {"mean_number": 4.4, "mean_length_angstrom": 2.02}, "Si": {"mean_number": 0.2, "mean_length_angstrom": 2.46}}, "formation_energy_in_r2scan_ev": {"mean": 4.95, "standard_deviation": 0.92, "sites": 6}}, {"charge": "0", "sites_by_where_its_carriers_lie": {"on or beside the defect": 6}, "sites_where_it_is_the_lowest_of_the_charges_tried_somewhere_in_the_gap": 6, "sites_by_unpaired_electrons": {"1": 6}, "sites_by_element_with_most_spin": {"Rh": 6}, "sites_with_a_new_bond_between_anions": {"N–N": 2}, "spin_on_the_added_Rh_where_the_state_has_unpaired_electrons": {"mean": 0.61, "standard_deviation": 0.12, "sites": 6}, "bonds_of_the_added_Rh": {"N": {"mean_number": 4.5, "mean_length_angstrom": 2.07}, "Si": {"mean_number": 0.2, "mean_length_angstrom": 2.36}}, "formation_energy_in_r2scan_ev": {"mean": 5.17, "standard_deviation": 0.96, "sites": 6}}, {"charge": "−1", "sites_by_where_its_carriers_lie": {"on or beside the defect": 6}, "sites_where_it_is_the_lowest_of_the_charges_tried_somewhere_in_the_gap": 5, "sites_by_unpaired_electrons": {"2": 4, "0": 2}, "sites_by_element_with_most_spin": {"Rh": 4}, "sites_with_a_new_bond_between_anions": {"N–N": 1}, "spin_on_the_added_Rh_where_the_state_has_unpaired_electrons": {"mean": 1.36, "standard_deviation": 0.18, "sites": 4}, "bonds_of_the_added_Rh": {"N": {"mean_number": 4.7, "mean_length_angstrom": 2.13}, "Si": {"mean_number": 0.2, "mean_length_angstrom": 2.73}}, "formation_energy_in_r2scan_ev": {"mean": 6.14, "standard_deviation": 0.82, "sites": 6}}, {"charge": "−2", "sites_by_where_its_carriers_lie": {"on or beside the defect": 6}, "sites_where_it_is_the_lowest_of_the_charges_tried_somewhere_in_the_gap": 6, "sites_by_unpaired_electrons": {"1": 6}, "sites_by_element_with_most_spin": {"Rh": 6}, "sites_with_a_new_bond_between_anions": {"N–N": 1}, "spin_on_the_added_Rh_where_the_state_has_unpaired_electrons": {"mean": 0.71, "standard_deviation": 0.11, "sites": 6}, "bonds_of_the_added_Rh": {"N": {"mean_number": 4.0, "mean_length_angstrom": 2.13}, "Si": {"mean_number": 0.7, "mean_length_angstrom": 2.39}}, "formation_energy_in_r2scan_ev": {"mean": 7.82, "standard_deviation": 0.56, "sites": 6}}, {"charge": "−3", "sites_by_where_its_carriers_lie": {"on or beside the defect": 6}, "sites_where_it_is_the_lowest_of_the_charges_tried_somewhere_in_the_gap": 5, "sites_by_unpaired_electrons": {"0": 4, "2": 2}, "sites_by_element_with_most_spin": {"Rh": 2}, "sites_with_a_new_bond_between_anions": {"N–N": 1}, "spin_on_the_added_Rh_where_the_state_has_unpaired_electrons": {"mean": 1.46, "standard_deviation": 0.07, "sites": 2}, "bonds_of_the_added_Rh": {"N": {"mean_number": 3.8, "mean_length_angstrom": 2.15}, "Si": {"mean_number": 1.0, "mean_length_angstrom": 2.27}}, "formation_energy_in_r2scan_ev": {"mean": 10.17, "standard_deviation": 0.89, "sites": 6}}], "film": {"cells": 6, "atoms_in_a_cell": {"N": 64, "Si": 48}, "atoms_of_all_its_cells_by_number_of_bonds_in_r2scan": {"N": {"2": 9, "3": 355, "4": 20}, "Si": {"4": 277, "5": 11}}, "density_in_r2scan_rvv10_g_per_cm3": 3.07, "static_dielectric_constant_in_r2scan": 8.51, "electronic_dielectric_constant_in_r2scan": 4.21, "gap_in_hse06_ev": 4.21, "gap_in_r2scan_ev": 3.29, "cells_found_to_trap_one_hole_stably_with_nothing_added_in_hse06": "6 of 6", "level_of_that_hole_above_valence_edge_in_hse06_ev": {"mean": 0.37, "standard_deviation": 0.08, "sites": 6}, "cells_found_to_trap_one_electron_stably_with_nothing_added_in_hse06": "6 of 6", "level_of_that_electron_above_valence_edge_in_hse06_ev": {"mean": 3.05, "standard_deviation": 0.23, "sites": 6}}, "run_times": ["a batch of r²SCAN relaxations in our DFT code, 144 runs (112 atoms): 10 to 811 s each on 16 vCPUs (AMD EPYC, Intel Xeon).", "a batch of HSE06 relaxations in our DFT code, 47 runs (112 atoms): 22 to 1,111 s each on 16 vCPUs (AMD EPYC).", "a batch of HSE06 single points in our DFT code, 6 runs (112 atoms): 239 to 480 s each on 16 vCPUs (AMD EPYC)."]}